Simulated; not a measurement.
{"step": "CH2CCHC* → CHCCHC* + H*", "face": "Ni(111)", "about": "Part of a network of reactions for the thermal atomic layer deposition of Ni on itself. The slab was cut from the crystal at rev-vdW-DF2's lattice (a = 3.497 Å), and is 6.1 Å thick, with its lowest 50% of atoms held. It's a magnet in rev-vdW-DF2, with up to 0.7 μB on an atom, and the learned potentials that proposed its structures take no spin. In rev-vdW-DF2's tests of this slab with Cl, CO and an adatom, a finer k-mesh than the energies' moved an energy of adsorption by up to 0.01 eV (0.8%), a wider cell (where the site was the same) by 0.007 eV (0.4%), and more held layers by 0.01 eV (0.6%), where the percentages are of those energies' mean size. r²SCAN+rVV10 makes the clean slab a stronger magnet than rev-vdW-DF2 does (0.81 μB an atom against 0.65), and can stand apart on it: counted from CH₄ and H₂, it puts a C atom 0.48 eV higher, against at most 0.13 on the pure metals without spin.", "method": "Plane-wave PAW DFT in our DFT code. rev-vdW-DF2 made the structures and vibrations, from starts that learned potentials proposed, and r²SCAN+rVV10, optB88-vdW and RPBE are single points on those structures. optB88-vdW is close kin to rev-vdW-DF2, so their agreement shows little, and RPBE has no dispersion, so it binds large fragments too weakly. A star marks what is adsorbed. Each fragment is alone in its cell on a clean face, where a film that grows is crowded and rough. Energies are electronic, with no zero-point energy unless they say so. The slab is Ni64, with its lowest 32 atoms held, in a cell of 0.85 nm² by 22.5 Å, with a dipole correction. Its k-mesh is 2×2 shifted for structures and 3×3 shifted for energies, which are extrapolated from a Gaussian smearing of 0.2 eV. Each energy had a search for lower electronic states. rev-vdW-DF2's also tested for a magnet, and the other methods have spin only where it found one. Wavenumbers are with the slab held still, so by the reduced mass the stretch of a bond to one of its atoms is too low, by up to about half where that atom is much the lighter. Reactants and products are each at their lowest found, and apart, from runs that aren't among those timed here. Atoms count as bonded within 1.22 times the sum of their covalent radii plus 0.1 Å, and hollows of different stacking aren't told apart.", "search": "The learned potential PET-MAD began 18 scans and 40 guesses with the bonds half made, and refined the lowest, which it also tried at 24 other places. Another learned potential climbed from 32 copies of the lowest tops. DFT tried 2 of the lowest paths, and a lower one may exist. Moves between sites and conformers are taken to be faster than the step. One calculator jumped between all these structures, which is the likely cause of any warning on its trajectory's energy.", "known_errors": ["Against 15 barriers of small molecules on Ru, Rh, Ir and NiAl, derived from measurements (three are those of functionals that match molecular beams, one of them RPBE), the mean absolute error was 0.41 eV (46% of the mean size) in rev-vdW-DF2, 0.50 (55%) in r²SCAN+rVV10, 0.35 (39%) in optB88-vdW and 0.16 (18%) in RPBE. On average rev-vdW-DF2 put the 7 from the gas 0.56 eV (77%) too low, the 5 splittings on the surface 0.29 eV (31%) too low and the 3 recombinations 0.28 eV (22%) too high. In rev-vdW-DF2, 29 differences between them of over 0.2 eV (0.87 on average) were 58% off, and 86% had the right sign. So rev-vdW-DF2 missed our pass mark (0.2 eV and 25%, with differences under 50% off and 85% right in sign). RPBE met it. Trends between faces are barely tested. No measured case had a halogen, a precursor or a large ligand, or was on Mo or a silicide.", "A random 162 steps were searched again on PET-MAD alone, about three times as hard and from another seed. In rev-vdW-DF2 its top was over 0.1 eV lower (about 14% of a typical barrier) in 24, and that much higher in 11. Only 10 of the lower ones were converged saddles that lead to the products, and those were at most 0.5 eV lower.", "As a test of the program alone, VASP made r²SCAN+rVV10 single points on the same structures for 1099 steps of smaller fragments without spin. Its barriers differed from our DFT code's by a mean 0.004 eV (0.6% of their mean size), and by at most 0.03."], "outcome": "The top is a saddle that was converged on DFT's forces, with a negative curvature along its mode. DFT relaxations from its two sides gave the structures before and after it. Those could stop at 0.05 eV/Å, so either may be a shelf and no true minimum.", "top_above_the_reactants_eV": {"rev-vdW-DF2": 0.58, "r²SCAN+rVV10": 0.53, "optB88-vdW": 0.73, "RPBE": 0.71, "range": "0.20 eV, 31% of their mean size (0.20 eV without RPBE)"}, "reaction_energy_eV": {"rev-vdW-DF2": -0.27, "r²SCAN+rVV10": -0.3, "optB88-vdW": -0.14, "RPBE": -0.12, "range": "0.18 eV, 87% of their mean size (0.16 eV without RPBE)", "signs": "agree"}, "rates": {"about": "By transition-state theory, at kT/h over the highest in free energy of the top and the two sides, with no tunnelling, diffusion or count of equivalent paths. Where two fragments meet, a constant is per site, and is to be multiplied by both coverages. The adsorbate's atoms vibrate harmonically on a rigid slab, with imaginary modes and those under 50 cm⁻¹ raised to that, which understates the entropy of what is loosely bound.", "°C": [200, 300, 400], "forward": {"rev-vdW-DF2_zero_point_change_to_the_top_eV": -0.16, "rev-vdW-DF2_prefactor_over_the_top_at_300_°C_per_s": "6.9e+12", "log10_rate_constant_per_s": {"rev-vdW-DF2": [8.3, 9.2, 9.8], "r²SCAN+rVV10": [8.9, 9.6, 10.1], "optB88-vdW": [6.7, 7.8, 8.6], "RPBE": [6.9, 8.0, 8.8], "range": [2.2, 1.8, 1.5], "range_without_RPBE": [2.2, 1.8, 1.5]}}, "backward": {"rev-vdW-DF2_zero_point_change_to_the_top_eV": -0.03, "rev-vdW-DF2_prefactor_over_the_top_at_300_°C_per_s": "9.9e+12", "log10_rate_constant_per_s": {"rev-vdW-DF2": [4.2, 5.7, 6.9], "r²SCAN+rVV10": [4.4, 6.0, 7.0], "optB88-vdW": [3.9, 5.6, 6.7], "RPBE": [4.4, 6.0, 7.0], "range": [0.5, 0.4, 0.3], "range_without_RPBE": [0.5, 0.4, 0.3]}}}, "in_rev-vdW-DF2": {"apart": {"CH2CCHC*": "C to 3 Ni (×2); C to 1 Ni (×2)", "CHCCHC*": "C to 3 Ni (×3); C to 1 Ni", "H*": "H to 3 Ni"}, "along_the_path": {"before": {"eV_against_the_top_on_the_structures_mesh": -0.31, "parting_C5–H7_Å": 1.1, "bonded": "C to 3 Ni (×2); C to 1 Ni (×2)"}, "top": {"eV_against_the_top_on_the_structures_mesh": 0.0, "parting_C5–H7_Å": 1.36, "bonded": "C to 3 Ni (×3); C to 1 Ni; H to 2 Ni"}, "after": {"eV_against_the_top_on_the_structures_mesh": -0.78, "parting_C5–H7_Å": 2.76, "bonded": "C to 3 Ni (×3); C to 1 Ni; H to 3 Ni"}}, "at_the_top": {"bonds_to_the_slab_Å": {"C1–Ni(s)": [1.83, 1.84, 1.95], "C2–Ni(s)": [2.06], "C4–Ni(s)": [1.9, 2.0, 2.14], "C5–Ni(s)": [2.06, 2.08, 2.17], "H7–Ni(s)": [1.73, 1.78]}, "own_bonds_Å": {"C1–C2": 1.42, "C2–H3": 1.1, "C2–C4": 1.44, "C4–C5": 1.4, "C5–H6": 1.1, "C5–H7": 1.36}, "bader_charge_e": -0.9, "bader_charges_e": {"C1": -0.42, "C2": -0.03, "H3": 0.07, "C4": -0.32, "C5": -0.27, "H6": 0.09, "H7": -0.02}, "work_function_eV": {"clean": 5.33, "with_it": 4.63}, "d_band_centre_of_the_bonded_atoms_when_clean_eV": -1.46, "moment_of_the_cell_μB": {"clean": 41.45, "with_it": 38.78}, "largest_move_of_a_slab_atom_Å": 0.15, "wavenumbers_cm-1": "544i 212 243 248 349 412 418 488 525 587 783 809 871 944 1050 1125 1250 1309 1407 3005 3025", "structure_Å": "C1 0.00 0.00 1.23; C2 -0.85 0.83 2.02; H3 -1.42 0.48 2.88; C4 -1.05 2.11 1.40; C5 -1.17 3.50 1.58; H6 -0.94 3.96 2.55; H7 -2.33 4.10 1.23; Ni(s) 1.25 0.66 0.04; Ni(s) -0.02 -1.47 0.14; Ni(s) -1.38 0.68 0.03; Ni(s) 0.05 2.87 0.04; Ni(s) -2.61 2.82 0.12; Ni(s) -1.26 4.96 0.10"}}, "run_times": ["a search for a fragment's poses with the learned potential PET-MAD (71 atoms): 382 s on 16 vCPUs (AMD EPYC).", "a search for a step's saddles with the learned potential PET-MAD (71 atoms): 911 s on 16 vCPUs (Intel Xeon).", "rev-vdW-DF2 search for a saddle and its ends in our DFT code, with the learned potential PET-MAD choosing the steps (71 atoms): 1,012 s on 16 vCPUs (Intel Xeon).", "rev-vdW-DF2 relaxation of a slab in our DFT code (64 atoms): 78 s on 16 vCPUs (AMD EPYC).", "rev-vdW-DF2 single point on a slab in our DFT code, with a search for lower electronic states, 3 runs (64 to 71 atoms): 145 to 168 s each on 16 vCPUs (AMD EPYC, Intel Xeon).", "r²SCAN+rVV10 single point on a slab in our DFT code, with a search for lower electronic states, 2 runs (64 to 71 atoms): 550 to 1,633 s each on 16 vCPUs (Intel Xeon).", "optB88-vdW single point on a slab in our DFT code, with a search for lower electronic states, 2 runs (64 to 71 atoms): 157 to 158 s each on 16 vCPUs (AMD EPYC).", "RPBE single point on a slab in our DFT code, with a search for lower electronic states, 2 runs (64 to 71 atoms): 155 to 316 s each on 16 vCPUs (Intel Xeon).", "searches for saddles and their ends with a learned potential, and not DFT (71 atoms): 14 s on one shared H100.", "rev-vdW-DF2 force constants of an adsorbate by finite differences in our DFT code, 2 runs (71 atoms): 376 to 422 s each on 16 vCPUs (AMD EPYC)."]}